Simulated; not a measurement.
{"material": "amorphous Si₉₃B₇ oxynitride with 23% N", "family": "silicate glasses and oxynitrides", "design": {"base": "Si", "second": "B", "second_percent": 7, "third": null, "third_percent": 0, "fourth": null, "fourth_percent": 0, "nitrogen": 23}, "nominal_atomic_percent": {"B": 2.53, "N": 14.67, "O": 49.12, "Si": 33.67}, "method": "One cell of this glass, which learned potentials quenched from the melt and DFT then relaxed. One cell's values scatter about the glass's. Springs kept the hot anions from pairing. So fast a quench leaves more disorder than a real glass has, and the composition may really crystallise or unmix. VASP then calculated the cells in r²SCAN+rVV10 at one k-point, without spin. A cell counts as relaxed if no force is over 0.15 eV/Å. A learned potential proposes how the ions follow a strain or a field, and directions in which it slides are pinned. That can leave one cell's modulus a fifth too high. The moduli are Voigt's averages, an upper bound. Neighbours are counted within 1.32 times the cation's usual distance to its three nearest anions, and their means are over the cations. The mean bond length averages each kind of bond's median. The formation energy is from the elements' crystals and molecules, whose runs had their own cutoff and k-meshes, with no correction. The electrons' responses are plain r²SCAN's. The spectrum is of independent electrons on a finer mesh, with the empty bands raised by HSE06's shift. Tauc's line is fitted where α is 30,000 to 200,000 per cm, and no gap is given where it ends well below the cells' lowest transitions. The index is at 633 nm, from ε∞ in a finite field, with that spectrum's dispersion.", "check_against_measurements": {"summary": "Against measurements on dense films and bulk glasses of oxides and oxynitrides, this method's mean error, and its root-mean-square error in a change, were: density 1% low and 5% (45 cases); Young's modulus 18% low and 21% (29 cases); index 1% high and 3% (34 cases); dielectric constant κ 3% low and 37% (76 cases); Tauc gap 13% low and 23% (31 cases, and 1 with no value). Over amorphous materials of all sorts, they were 1% high and 2% for 50 bond lengths, and 1% high and 13% for 53 coordination numbers. No formation energy or thermal conductivity was compared.", "properties": {"density": {"bar": "met", "least_change_taken_as_resolved": "12%"}, "Young's modulus": {"bar": "missed, with an error in a change of 21% (23% among films), against a bar of 11% and 64% for predicting no change", "least_change_taken_as_resolved": "26%"}, "refractive index": {"bar": "missed, with an error in a change of 4.1% among films, against a bar of 3.5% and 19% for predicting no change", "least_change_taken_as_resolved": "7%"}, "dielectric constant κ": {"bar": "missed, with an error in a change of 37% (45% among films), against a bar of 15% and 90% for predicting no change", "least_change_taken_as_resolved": "45%"}, "Tauc gap": {"bar": "missed, with an error in a change of 23%, against a bar of 9% and 39% for predicting no change", "least_change_taken_as_resolved": "26%"}, "mean bond length": {"bar": "missed, with an error in a change of 2.7% among films, against a bar of 2% and 22% for predicting no change", "least_change_taken_as_resolved": "4%"}, "mean coordination number": {"bar": "missed, with an error in a change of 13% (15% among films), against a bar of 10% and 69% for predicting no change", "least_change_taken_as_resolved": "17%"}}}, "caution": "Some of these results are doubtful; see the notes after them.", "atoms_in_the_cell": {"B": 2, "N": 14, "O": 48, "Si": 33}, "density_g_per_cm3": 2.504, "youngs_modulus_gpa": 108.065, "mean_coordination": 3.943, "mean_bond_length_angstrom": 1.647, "formation_energy_ev_per_atom": -2.422, "static_dielectric_constant": 4.9, "refractive_index": 1.611, "tauc_gap_ev": 5.785, "bulk_modulus_gpa": 65.22, "shear_modulus_gpa": 44.15, "electronic_dielectric_constant": 2.556, "hse06_gap_between_levels_at_gamma_ev": 4.835, "failures": [], "structure_from_the_learned_potential": {"cubic_cell_side_angstrom": 10.842, "positions_angstrom": {"B": [[6.067, 9.193, 5.9], [5.431, 0.355, 1.584]], "N": [[7.662, 3.718, 1.243], [0.345, 10.292, 2.627], [1.838, 5.743, 8.086], [8.832, 4.186, 3.396], [9.249, 1.509, 2.206], [4.858, 9.926, 5.539], [5.216, 0.381, 8.243], [9.416, 10.029, 5.082], [3.092, 8.877, 3.109], [4.656, 0.283, 0.406], [3.126, 1.578, 9.846], [10.577, 4.427, 6.196], [2.28, 4.023, 1.607], [1.026, 1.494, 0.888]], "O": [[1.342, 6.031, 0.201], [10.162, 1.566, 6.533], [1.405, 2.428, 5.193], [5.966, 4.711, 10.284], [7.114, 6.93, 9.989], [3.014, 0.892, 6.705], [5.484, 4.927, 5.762], [6.58, 1.158, 1.682], [10.666, 9.855, 7.546], [5.355, 1.707, 5.877], [0.703, 8.153, 9.523], [0.953, 8.118, 1.383], [3.294, 1.695, 2.023], [8.151, 5.572, 5.557], [2.336, 10.154, 0.79], [10.326, 6.07, 4.082], [9.706, 6.894, 0.162], [9.11, 8.692, 9.104], [5.128, 10.542, 2.779], [7.43, 3.264, 6.4], [7.555, 0.697, 6.839], [6.241, 5.086, 3.29], [9.809, 10.619, 0.155], [10.436, 3.782, 1.212], [7.639, 10.245, 3.108], [4.991, 3.489, 1.364], [6.848, 8.55, 4.946], [6.028, 2.241, 10.035], [3.602, 3.821, 8.664], [6.926, 5.43, 7.876], [1.599, 6.292, 5.603], [3.671, 6.534, 1.506], [7.431, 1.699, 4.273], [10.507, 7.123, 7.297], [0.969, 10.714, 5.469], [3.965, 3.899, 3.711], [3.076, 0.495, 4.171], [6.592, 9.214, 7.185], [7.961, 8.848, 0.563], [4.618, 6.289, 8.772], [1.926, 6.371, 3.029], [1.274, 3.559, 10.04], [0.764, 8.348, 4.314], [7.717, 6.432, 1.74], [4.316, 6.574, 4.132], [9.194, 8.337, 3.369], [1.346, 2.68, 7.737], [7.592, 10.658, 9.4]], "Si": [[0.879, 6.765, 4.277], [2.304, 2.832, 9.035], [0.694, 5.861, 6.915], [2.854, 0.856, 0.612], [6.178, 5.861, 9.233], [3.333, 5.382, 8.435], [2.27, 5.666, 1.44], [6.23, 3.389, 0.328], [9.471, 4.917, 4.841], [4.565, 0.492, 6.65], [1.008, 3.159, 0.737], [3.453, 7.249, 2.973], [9.144, 3.202, 1.991], [0.391, 2.835, 6.446], [10.487, 8.427, 8.299], [3.669, 3.231, 2.226], [8.127, 9.223, 4.231], [7.719, 0.967, 2.839], [1.713, 9.401, 2.034], [7.576, 4.972, 2.437], [4.102, 10.116, 3.914], [10.54, 0.574, 1.439], [4.971, 5.066, 4.234], [2.117, 0.98, 5.348], [8.651, 9.765, 10.252], [6.805, 10.632, 7.996], [10.383, 10.797, 6.248], [6.99, 4.816, 6.403], [0.405, 7.357, 0.057], [6.972, 1.836, 5.817], [10.434, 9.349, 3.831], [4.828, 1.131, 9.79], [8.12, 7.238, 0.4]]}}, "structure_relaxed_by_dft": {"cubic_cell_side_angstrom": 10.824, "positions_angstrom": {"B": [[6.059, 9.169, 5.884], [5.429, 0.352, 1.574]], "N": [[7.648, 3.709, 1.247], [0.359, 10.283, 2.625], [1.822, 5.761, 8.096], [8.834, 4.178, 3.39], [9.246, 1.506, 2.201], [4.852, 9.905, 5.526], [5.214, 0.373, 8.217], [9.4, 10.002, 5.069], [3.094, 8.858, 3.096], [4.655, 0.28, 0.397], [3.131, 1.578, 9.813], [10.548, 4.426, 6.186], [2.273, 4.006, 1.623], [1.034, 1.493, 0.875]], "O": [[1.324, 6.01, 0.213], [10.121, 1.574, 6.511], [1.386, 2.428, 5.168], [5.943, 4.707, 10.275], [7.088, 6.93, 9.992], [3.007, 0.904, 6.689], [5.463, 4.932, 5.79], [6.573, 1.167, 1.677], [10.608, 9.855, 7.553], [5.349, 1.714, 5.86], [0.685, 8.136, 9.512], [0.949, 8.102, 1.388], [3.298, 1.676, 2.02], [8.125, 5.586, 5.538], [2.331, 10.135, 0.771], [10.312, 6.079, 4.082], [9.674, 6.884, 0.197], [9.075, 8.66, 9.103], [5.118, 10.534, 2.771], [7.429, 3.267, 6.388], [7.549, 0.688, 6.817], [6.247, 5.035, 3.331], [9.802, 10.597, 0.153], [10.417, 3.781, 1.184], [7.624, 10.223, 3.096], [4.983, 3.49, 1.379], [6.838, 8.525, 4.926], [6.024, 2.236, 10.016], [3.601, 3.811, 8.58], [6.947, 5.417, 7.886], [1.613, 6.263, 5.598], [3.677, 6.503, 1.502], [7.436, 1.699, 4.263], [10.476, 7.119, 7.271], [0.953, 10.697, 5.477], [3.955, 3.881, 3.731], [3.054, 0.486, 4.161], [6.593, 9.186, 7.17], [7.931, 8.848, 0.578], [4.621, 6.28, 8.736], [1.929, 6.359, 3.029], [1.304, 3.566, 10.017], [0.786, 8.342, 4.316], [7.656, 6.428, 1.759], [4.33, 6.564, 4.121], [9.196, 8.323, 3.343], [1.325, 2.677, 7.716], [7.583, 10.644, 9.383]], "Si": [[0.888, 6.758, 4.281], [2.308, 2.826, 8.994], [0.692, 5.852, 6.912], [2.856, 0.856, 0.597], [6.167, 5.857, 9.226], [3.329, 5.382, 8.385], [2.265, 5.648, 1.443], [6.217, 3.383, 0.334], [9.451, 4.924, 4.831], [4.555, 0.493, 6.627], [1.015, 3.159, 0.726], [3.464, 7.236, 2.962], [9.139, 3.199, 1.981], [0.372, 2.837, 6.427], [10.452, 8.411, 8.287], [3.662, 3.212, 2.24], [8.12, 9.195, 4.212], [7.717, 0.962, 2.829], [1.719, 9.388, 2.025], [7.562, 4.958, 2.448], [4.094, 10.099, 3.906], [10.535, 0.575, 1.431], [4.963, 5.048, 4.255], [2.1, 0.979, 5.337], [8.633, 9.749, 10.244], [6.801, 10.605, 7.977], [10.341, 10.785, 6.244], [6.984, 4.82, 6.404], [0.396, 7.339, 0.067], [6.969, 1.839, 5.803], [10.434, 9.338, 3.827], [4.827, 1.12, 9.761], [8.087, 7.236, 0.426]]}}, "notes_on_the_results": {"known_limit": "Over the 6 cells of amorphous Si₉₃B₇ oxynitride with 23% N, 4 of the 15 B atoms have only two neighbours. The learned potential's fast quench often leaves such atoms, so boron's coordination here, and the properties that depend on it, needn't be a real glass's."}, "run_times": ["melt and quench on the learned potential PET-MAD-S 1.6 (with VASP's single points, to correct its pressure), 6 runs (97 to 102 atoms): 3,962 to 10,082 s each on 4 vCPUs (AMD EPYC, Intel Xeon).", "r²SCAN+rVV10 relaxation in VASP, 6 runs (97 to 102 atoms): 187 to 531 s each on 16 vCPUs (AMD EPYC, Intel Xeon).", "r²SCAN response to a field in VASP, 4 runs (97 to 102 atoms): 706 to 1,552 s each on 16 vCPUs (AMD EPYC, Intel Xeon).", "r²SCAN+rVV10 force constants in VASP, 4 runs (97 to 102 atoms): 373 to 875 s each on 16 vCPUs (AMD EPYC, Intel Xeon).", "r²SCAN+rVV10 elastic constants in VASP, 6 runs (97 to 102 atoms): 629 to 1,035 s each on 16 vCPUs (AMD EPYC, Intel Xeon).", "HSE06 levels in VASP, 4 runs (97 to 102 atoms): 156 to 206 s each on 16 vCPUs (AMD EPYC, Intel Xeon).", "r²SCAN optical spectrum in VASP, 4 runs (97 to 102 atoms): 303 to 584 s each on 16 vCPUs (AMD EPYC, Intel Xeon).", "r²SCAN response to a field in VASP (again, by damped steps, as the Born charges had missed their sum rule) (97 atoms): 2,563 s on 16 vCPUs (Intel Xeon)."]}